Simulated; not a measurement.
{"material": "amorphous SiO₂/largely crystalline HfO₂ with an oxide layer of 50% Ba and 50% Ga", "family": "dipole layers between amorphous silica and largely crystalline hafnia", "design": {"dopant": "Ga", "codopant": "Ba", "share": 50}, "added_cations_1e14_per_cm2": {"Ba": 3.63, "Ga": 3.63}, "method": "Learned potentials made this structure. NEP89 quenched the two films, and PET-MAD relaxed them, and then, with every mass set to 25 u, melted the middle of the stack at 5000 K, held it at 3200 K for 4.5 ps, cooled it to 1400 K in 9 ps and then to 100 K, and relaxed it. r²SCAN at 500 eV (PAW, Γ point, dipole correction) then relaxed it for up to 12 steps, towards 0.12 eV/Å. Atoms tagged 0 stayed where the potentials put them, and those tagged 2 moved as one body. The undoped stacks' and crystalline oxides' values were calculated beforehand in the DFT code, with the same PAW files. A threshold shift is the vacuum step of a blank, which is the same stack with a layer of HfO₂, less this stack's.", "check_against_measurements": "This method missed its check: for six elements, differences between mean shifts were 0.32 V off, where 0.25 was allowed and predicting no change gives 0.44. That supports a large change's direction, and not its size. The other quantities are unchecked. No measured shift was compared for Ba. No measured shift was compared for Ga.", "limits": "There is no silicon channel, gate metal or fixed charge, and the layer was put at the interface by hand. The potentials have no explicit long-range electrostatics. PET-MAD's energies favour large dipoles more than r²SCAN's do, so it probably exaggerates differences between layers. The slab's free faces can set its gap. The melt's height is fixed by an assumed volume for each oxide, which the added thickness mostly repeats.", "note": "This is one small glass. Its step scatters from glass to glass by 0.6 to 1.2 V, depending on the layer, so only the mean of many is a prediction. A state's shares are as the DFT code divides it among the atoms, and another division would give other shares.", "zero_of_the_shifts": "The blank only adds HfO₂ to HfO₂, which should shift nothing, yet its vacuum step lies 0.26 ± 0.05 V from that of the stack with no layer, for an unknown cause. So the zero of these shifts is unsure by about that much, and those from the blank were mostly more negative than the measured ones.", "threshold_shift_of_all_cells_V": {"mean": -0.695, "standard_error": 0.082, "cells": 128, "mean_from_the_stack_with_no_layer": -0.43}, "r2SCAN": {"vacuum_step_hafnia_less_silica_eV": -3.531, "slab_gap_eV": 1.706, "highest_filled_state_shares": {"O": 0.94, "Si": 0.05, "Hf": 0.0, "Ba": 0.01, "Ga": 0.0}, "lowest_empty_state_shares": {"O": 0.39, "Si": 0.0, "Hf": 0.61, "Ba": 0.0, "Ga": 0.0}, "threshold_shift_V": 1.886, "largest_force_left_eV_per_angstrom": 0.113, "dopants": {"Ba": {"effective_coordination_number": 5.31, "oxygen_bond_angstrom": 2.702, "share_of_its_oxygens_on_Si": 0.81, "share_of_its_oxygens_on_Hf": 0.19}, "Ga": {"effective_coordination_number": 3.91, "oxygen_bond_angstrom": 1.851, "share_of_its_oxygens_on_Si": 0.54, "share_of_its_oxygens_on_Hf": 0.38}}, "Si_O_Si_bridges": 42, "oxygens_on_one_Si": 12, "O_O_bonds": 0}, "structure_from_the_learned_potentials": {"cell_angstrom": [10.5, 10.5, 29.0], "elements": "O O O O O O Si Si Si O O O Si O Si Si Si Si O O O O O Si O O O Si O O Si O O O Si O O O Si O O Si O O O O O Si Si O Si O O O O O Si O O Si O Si O Si Si Si O O Si O O O O Hf Hf O Hf Hf O O Hf O O O Hf O O O O O O O Hf O Hf O O O O O Hf Hf O O O Hf Hf Hf O Hf O Hf O O O Hf O Hf O O O O O Hf O O O O O Hf O O Hf O Hf O O O Hf O O Hf Hf O O O O Ba Ga Ga O O Ga Ba O Ga O O Ba Ba O O", "tags": "110011000000110100011000011101011011011011000001000010111000010101010111122221121222212121222121212221222112111121121212212111122212111111112212111111111111111111", "positions_angstrom": [[10.248, 7.318, 17.963], [1.806, 4.654, 9.7], [2.245, 6.961, 5.847], [9.739, 0.756, 5.06], [1.392, 0.261, 11.962], [7.233, 10.218, 9.896], [4.377, 3.445, 6.628], [8.325, 4.834, 6.408], [2.793, 5.748, 6.775], [3.972, 4.904, 5.996], [1.731, 2.239, 8.698], [9.006, 8.667, 5.388], [5.064, 9.534, 15.322], [2.154, 6.687, 13.184], [6.05, 4.673, 8.636], [7.792, 0.289, 11.302], [5.438, 9.182, 6.464], [8.047, 7.608, 6.185], [8.058, 1.578, 6.831], [3.35, 2.81, 10.75], [2.08, 7.029, 10.542], [2.16, 9.079, 7.597], [0.265, 2.458, 6.637], [9.608, 6.411, 8.419], [4.755, 3.789, 8.188], [6.955, 3.599, 9.517], [4.748, 6.351, 13.597], [0.381, 9.8, 11.228], [3.973, 8.956, 5.789], [8.254, 4.396, 11.744], [6.451, 1.424, 6.708], [7.695, 1.926, 11.446], [4.007, 5.385, 10.679], [10.213, 9.863, 7.267], [8.95, 5.854, 11.491], [0.723, 2.856, 11.236], [1.187, 9.284, 5.19], [5.99, 6.061, 9.358], [4.16, 3.972, 11.504], [9.506, 5.06, 7.521], [10.481, 5.843, 12.139], [3.29, 5.644, 13.701], [5.422, 9.258, 8.107], [1.712, 4.614, 7.247], [3.032, 2.526, 6.514], [6.487, 8.022, 6.058], [5.645, 2.652, 5.996], [2.842, 5.899, 9.617], [9.346, 2.083, 5.971], [3.34, 6.514, 8.088], [2.411, 8.58, 6.061], [6.914, 4.845, 7.255], [7.108, 10.256, 12.652], [8.411, 7.38, 7.794], [0.643, 9.546, 9.684], [9.354, 10.322, 11.408], [1.854, 3.06, 10.118], [0.404, 7.352, 8.19], [8.251, 6.157, 5.471], [1.647, 2.975, 7.269], [6.047, 0.08, 5.905], [1.165, 6.928, 11.9], [5.942, 1.275, 8.241], [7.167, 3.408, 11.067], [10.173, 9.781, 5.646], [5.705, 10.469, 9.195], [8.738, 3.546, 5.487], [4.714, 10.286, 10.386], [0.667, 8.96, 8.211], [5.707, 3.592, 11.852], [0.426, 8.358, 12.025], [4.363, 0.076, 14.305], [3.826, 9.372, 18.289], [2.104, 4.559, 22.408], [9.101, 4.553, 22.414], [0.352, 0.418, 22.116], [0.358, 7.143, 23.509], [7.402, 8.162, 19.806], [5.674, 9.47, 20.243], [7.355, 5.668, 22.129], [0.332, 0.764, 15.437], [7.355, 0.419, 22.123], [5.607, 5.999, 23.94], [0.337, 3.14, 21.925], [3.854, 1.89, 23.509], [2.257, 0.764, 16.543], [2.102, 0.75, 23.926], [4.048, 4.303, 18.061], [5.601, 3.187, 23.893], [0.336, 9.399, 15.132], [2.112, 8.443, 23.872], [3.871, 8.392, 21.92], [0.348, 1.891, 23.508], [4.562, 2.719, 15.478], [3.862, 7.145, 23.508], [4.229, 1.39, 19.009], [9.108, 8.44, 23.886], [0.431, 9.97, 18.381], [2.108, 6.003, 23.932], [2.096, 3.189, 23.875], [5.608, 9.804, 22.404], [8.968, 0.326, 18.472], [9.104, 0.745, 23.934], [3.857, 0.419, 22.114], [5.612, 8.441, 23.884], [7.585, 3.024, 19.828], [5.639, 0.027, 18.431], [5.607, 4.554, 22.416], [5.508, 5.621, 16.369], [3.687, 3.197, 19.737], [2.139, 4.361, 20.331], [5.866, 5.426, 18.414], [5.599, 0.744, 23.932], [9.102, 4.408, 20.316], [2.144, 9.642, 20.3], [7.351, 1.891, 23.516], [7.054, 1.426, 18.795], [9.103, 9.804, 22.407], [6.313, 8.542, 14.825], [9.11, 5.997, 23.938], [3.862, 3.14, 21.927], [1.761, 1.916, 14.284], [3.859, 5.667, 22.124], [2.336, 0.306, 18.515], [9.395, 1.944, 19.62], [5.644, 4.041, 20.132], [2.064, 7.227, 19.392], [9.095, 3.188, 23.892], [7.35, 3.138, 21.931], [2.106, 9.809, 22.4], [9.055, 9.566, 20.234], [0.354, 5.665, 22.123], [3.711, 8.134, 19.877], [1.87, 2.083, 19.276], [0.405, 3.376, 19.742], [7.395, 6.78, 18.252], [5.664, 0.029, 16.456], [7.444, 9.447, 18.251], [0.324, 8.284, 19.698], [7.531, 4.269, 18.267], [0.352, 8.39, 21.923], [7.36, 7.145, 23.515], [9.164, 5.778, 18.612], [7.361, 8.389, 21.926], [0.088, 4.44, 18.151], [9.313, 6.075, 9.935], [5.314, 6.898, 19.661], [5.664, 7.847, 11.029], [4.106, 4.286, 16.195], [0.729, 1.791, 12.696], [4.079, 8.302, 15.794], [9.276, 1.03, 16.665], [5.319, 7.016, 15.186], [8.754, 8.668, 13.77], [9.782, 1.438, 13.845], [3.338, 1.417, 15.051], [2.923, 5.345, 15.27], [9.145, 7.039, 20.195], [1.644, 7.574, 16.262], [7.014, 1.745, 14.238], [3.36, 4.247, 12.903], [8.026, 6.989, 12.099]]}, "structure_after_r2SCAN": {"cell_angstrom": [10.5, 10.5, 29.0], "elements": "O O O O O O Si Si Si O O O Si O Si Si Si Si O O O O O Si O O O Si O O Si O O O Si O O O Si O O Si O O O O O Si Si O Si O O O O O Si O O Si O Si O Si Si Si O O Si O O O O Hf Hf O Hf Hf O O Hf O O O Hf O O O O O O O Hf O Hf O O O O O Hf Hf O O O Hf Hf Hf O Hf O Hf O O O Hf O Hf O O O O O Hf O O O O O Hf O O Hf O Hf O O O Hf O O Hf Hf O O O O Ba Ga Ga O O Ga Ba O Ga O O Ba Ba O O", "tags": "110011000000110100011000011101011011011011000001000010111000010101010111122221121222212121222121212221222112111121121212212111122212111111112212111111111111111111", "positions_angstrom": [[10.489, 7.782, 18.119], [1.83, 4.666, 9.696], [2.245, 6.961, 5.847], [9.739, 0.756, 5.06], [1.405, 0.27, 11.997], [7.28, 10.213, 9.846], [4.377, 3.445, 6.628], [8.325, 4.834, 6.408], [2.793, 5.748, 6.775], [3.972, 4.904, 5.996], [1.731, 2.239, 8.698], [9.006, 8.667, 5.388], [5.169, 9.83, 15.45], [2.196, 6.721, 13.189], [6.05, 4.673, 8.636], [7.819, 0.303, 11.243], [5.438, 9.182, 6.464], [8.047, 7.608, 6.185], [8.058, 1.578, 6.831], [3.347, 2.864, 10.82], [2.069, 7.045, 10.533], [2.16, 9.079, 7.597], [0.265, 2.458, 6.637], [9.608, 6.411, 8.419], [4.755, 3.789, 8.188], [6.992, 3.596, 9.474], [4.805, 6.576, 13.647], [0.409, 9.813, 11.23], [3.973, 8.956, 5.789], [8.28, 4.413, 11.736], [6.451, 1.424, 6.708], [7.734, 1.945, 11.385], [3.995, 5.436, 10.723], [10.213, 9.863, 7.267], [8.983, 5.879, 11.509], [0.722, 2.859, 11.206], [1.187, 9.284, 5.19], [5.992, 6.027, 9.408], [4.192, 4.029, 11.53], [9.506, 5.06, 7.521], [10.52, 5.849, 12.151], [3.392, 5.771, 13.741], [5.422, 9.258, 8.107], [1.712, 4.614, 7.247], [3.032, 2.526, 6.514], [6.487, 8.022, 6.058], [5.645, 2.652, 5.996], [2.851, 5.921, 9.617], [9.346, 2.083, 5.971], [3.34, 6.514, 8.088], [2.411, 8.58, 6.061], [6.914, 4.845, 7.255], [7.127, 10.302, 12.604], [8.411, 7.38, 7.794], [0.658, 9.55, 9.688], [9.378, 10.33, 11.416], [1.872, 3.076, 10.108], [0.404, 7.352, 8.19], [8.251, 6.157, 5.471], [1.647, 2.975, 7.269], [6.047, 0.08, 5.905], [1.191, 6.945, 11.903], [5.942, 1.275, 8.241], [7.209, 3.433, 11.017], [10.173, 9.781, 5.646], [5.724, 10.469, 9.184], [8.738, 3.546, 5.487], [4.782, 10.307, 10.414], [0.667, 8.96, 8.211], [5.751, 3.613, 11.824], [0.457, 8.378, 12.052], [4.493, 0.378, 14.418], [4.028, 9.833, 18.41], [2.334, 5.046, 22.531], [9.332, 5.04, 22.537], [0.583, 0.904, 22.239], [0.588, 7.629, 23.632], [7.609, 8.638, 19.921], [5.893, 9.95, 20.365], [7.586, 6.155, 22.252], [0.412, 1.001, 15.48], [7.586, 0.906, 22.246], [5.837, 6.485, 24.063], [0.567, 3.626, 22.048], [4.084, 2.376, 23.632], [2.357, 1.094, 16.608], [2.333, 1.236, 24.049], [4.275, 4.688, 18.161], [5.831, 3.674, 24.016], [0.335, 9.62, 15.294], [2.343, 8.929, 23.995], [4.102, 8.878, 22.043], [0.579, 2.377, 23.631], [4.654, 2.989, 15.587], [4.093, 7.631, 23.631], [4.427, 1.836, 19.12], [9.338, 8.926, 24.009], [0.627, 10.444, 18.565], [2.338, 6.489, 24.055], [2.326, 3.676, 23.998], [5.838, 10.291, 22.527], [9.177, 0.808, 18.606], [9.334, 1.231, 24.057], [4.087, 0.906, 22.237], [5.842, 8.927, 24.007], [7.804, 3.504, 19.938], [5.843, 0.48, 18.53], [5.837, 5.04, 22.54], [5.668, 5.977, 16.445], [3.907, 3.64, 19.845], [2.367, 4.814, 20.461], [6.07, 5.88, 18.487], [5.829, 1.231, 24.054], [9.324, 4.898, 20.442], [2.381, 10.144, 20.429], [7.582, 2.377, 23.639], [7.25, 1.885, 18.961], [9.333, 10.29, 22.53], [6.393, 8.833, 14.924], [9.341, 6.484, 24.061], [4.092, 3.627, 22.05], [1.838, 2.052, 14.251], [4.09, 6.153, 22.247], [2.532, 0.763, 18.589], [9.61, 2.445, 19.731], [5.863, 4.537, 20.25], [2.265, 7.679, 19.634], [9.325, 3.674, 24.014], [7.58, 3.624, 22.054], [2.336, 10.295, 22.523], [9.254, 10.049, 20.381], [0.584, 6.152, 22.246], [3.918, 8.613, 19.996], [2.084, 2.578, 19.308], [0.637, 3.853, 19.841], [7.611, 7.24, 18.372], [5.809, 0.321, 16.568], [7.663, 9.912, 18.376], [0.546, 8.761, 19.828], [7.744, 4.729, 18.374], [0.582, 8.877, 22.046], [7.59, 7.631, 23.638], [9.374, 6.257, 18.751], [7.592, 8.875, 22.048], [0.303, 4.926, 18.269], [9.318, 6.111, 9.95], [5.508, 7.374, 19.72], [5.712, 7.885, 10.994], [4.302, 4.587, 16.289], [0.771, 1.828, 12.681], [4.16, 8.605, 15.907], [9.516, 1.486, 16.823], [5.368, 7.315, 15.2], [8.812, 8.806, 13.756], [9.831, 1.533, 13.876], [3.415, 1.721, 15.099], [3.06, 5.552, 15.338], [9.353, 7.522, 20.334], [1.718, 7.802, 16.231], [6.971, 1.902, 14.04], [3.537, 4.343, 13.004], [8.083, 7.008, 12.169]]}, "run_times": ["melt and quench of 2 cells with the learned potential PET-MAD, 64 runs (162 atoms): 2,363 to 5,085 s each on 4 vCPUs (AMD EPYC, Intel Xeon).", "r²SCAN relaxation, 128 runs (162 atoms): 105 to 721 s each on 16 vCPUs (AMD EPYC, Intel Xeon).", "HSE06 single point, 4 runs (162 atoms): 420 to 1,134 s each on 16 vCPUs (AMD EPYC, Intel Xeon)."]}